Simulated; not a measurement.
{"formula": "Mn3Ni", "space_group": "Pmmn", "property": "magnetic ground state among collinear orders", "method": {"name": "r²SCAN", "program": "dft", "known_error": "On metals of V to Ni other than oxides and halides in our tests, it told rightly whether a magnet has a net moment or is an antiferromagnet in 82 of 96, made strong magnets' net moments 14% too large on average, and gave moments to 13 of 22 that have no magnetic order. Its competing phases and elements may have used any of our builds. Put on one zero, their energies agreed within 0.13 meV per atom in nine of ten, but about one magnetic run in fifty ended in another state."}, "notes": ["The moments are spins alone, and a site's is that within a sphere whose radius is about 0.4 of its atom's shortest bond.", "A label such as Mn1 counts that element's sites, in the structure's order.", "Plain r²SCAN's moments in the antiferromagnetic metals that we tested were about right where the measured ones are large, but 1 to 2 μB too high where those are about 2 μB or less. Plain r²SCAN also gives moments, small or large, to many metals that have no magnetic order.", "r²SCAN's large moments on Mn made several metals' volumes over 5% too large in our tests."], "caution": "Some of these results are doubtful; see the notes after them.", "values": {"magnetic_order": "antiferromagnetic", "kind_of_order_is_decided_in_this_method": true, "net_moment_μB_per_formula_unit": 0.0, "site_moments_μB": {"Mn1": [3.56, -3.56], "Mn2": [3.64, -3.64], "Ni": [0.5, -0.5]}, "list_of_orders": [{"order": "the ground state's order (spins opposed in all of the Mn1–Mn2 pairs at 2.59 Å, all of the Mn2–Mn2 pairs at 2.59 Å and all of the Mn1–Mn2 pairs at 2.66 Å)", "energy_meV_per_magnetic_atom": -366}, {"order": "spins opposed in all of the Mn1–Mn2 pairs at 2.59 Å, none of the Mn2–Mn2 pairs at 2.59 Å and all of the Mn1–Mn2 pairs at 2.66 Å", "energy_meV_per_magnetic_atom": -299}, {"order": "spins opposed in all of the Mn1–Mn2 pairs at 2.59 Å, none of the Mn2–Mn2 pairs at 2.59 Å and none of the Mn1–Mn2 pairs at 2.66 Å", "energy_meV_per_magnetic_atom": -295}, {"order": "parallel spins", "energy_meV_per_magnetic_atom": 0}]}, "structure": {"origin_choice": 2, "cell": {"a": 3.551, "b": 7.387, "c": 3.987}, "sites": [["Mn", "2a", 0.25, 0.25, 0.2248], ["Mn", "4e", 0.25, 0.4956, 0.7369], ["Ni", "2b", 0.25, 0.75, 0.2614]], "relaxed_in": "r²SCAN", "starting_structure": "a calculated one from the Alexandria database"}, "ground_state": {"method": "r²SCAN", "program": "dft", "energy_above_hull_meV_per_atom": 1}, "notes_on_the_results": {"notes": ["By their coarse meshes of k-points, the list's energies can be several meV off.", "The crystal's relaxation moved far from the starting structure.", "Spins are opposed in all of the Mn1–Mn2 pairs at 2.59 Å and in all of the Mn2–Mn2 pairs at 2.59 Å.", "This is the lowest state found from 34 collinear starts. The list's distances and energies, per Mn, are from rougher runs with fewer k-points, on one structure close to the final one. With the two compared states relaxed and with the full k-points, this state lies 194 meV per Mn below parallel spins. The list leaves out further states, from −277 up.", "A start with parallel spins that is relaxed from this order's structure ends 161 meV per Mn above it. So the larger difference holds a change of structure, and isn't only a coupling of the spins."]}}